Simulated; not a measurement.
{"formula": "CdTe", "space_group": "F-43m", "property": "point defect", "of": {"defect": "As on Te's site"}, "method": {"name": "DD-RSH-CAM supercell at one k-point, with the atoms relaxed from where r²SCAN+rVV10 left them after a search in PBEsol, and corrected for its size", "program": "VASP 6.6.1, with our DFT code for the band gap and the permittivities, and pydefect 0.10.1 for the correction", "known_error": "Four deep acceptors' levels were 0.4 to 1.2 eV deeper than measured; those tests had no relaxation in the hybrid. This method failed a later check on impurities of many sorts, though it would have passed without the cases in Ge. It missed 6 of 24 measured levels, and we allowed at most a fifth. With each missed one put at a band edge, it was off by 19% of the gap on average, and a guess of mid-gap by 28%. That leaves out 82 more, which it hadn't settled or hadn't been run for. Of the 17 in hosts other than Ge it missed 3, and was off by 14%, against that guess's 25%."}, "notes": ["Charges from +1 to −1 were calculated, in a supercell of 54 atoms whose images lie 13.8 Å apart. There, at one mean-value k-point, away from Γ, VASP relaxed eight defect structures with PBEsol, and then, with r²SCAN+rVV10, the best at each charge that the defect held. A relaxation stops, often at its first step in the second functional, once it is predicted to gain under 4 meV more in the first or 8 meV in the second, and that gain is counted. One that runs out of steps may have up to 50 meV left. The size correction (after Kumagai and Oba) uses a static permittivity of 10.5.", "Only the nearest neighbours are listed, so longer bonds may be left out.", "The remaining notes are on the crystal's structure and ground state.", "Without spin–orbit coupling, a narrow gap in r²SCAN+rVV10 of a compound of Sb, Te, Hg or Tl can be too wide as well as too narrow.", "With spin–orbit coupling a gap in r²SCAN+rVV10 is usually too narrow, so it needn't be nearer the real one than the gap without."], "caution": "Some of these results are doubtful; see the notes after them.", "structure": {"cell": {"a": 6.52}, "sites": [["Cd", "4a", 0, 0, 0], ["Te", "4c", 0.25, 0.25, 0.25]], "relaxed_in": "r²SCAN+rVV10", "starting_structure": "a measured one from the Crystallography Open Database"}, "values": {"host_band_gap_eV": 1.97, "stable_charges": [1, 0, -1], "further_charges_may_be_stable": true, "transition_levels": [{"charges": "+1/0", "above_valence_band_eV": 0.12, "below_conduction_band_eV": 1.85}, {"charges": "0/-1", "above_valence_band_eV": 0.46, "below_conduction_band_eV": 1.51}], "capture_of_a_carrier": {"charge_before": 0, "captures": "electron", "zero_phonon_line_eV": 1.51, "relaxation_energy_eV": 0.25, "mean_phonon_energy_meV": 18, "huang_rhys_factor": 14.1, "classical_barrier_to_nonradiative_capture_eV": 1.58, "emission_peak_if_radiative_eV": 1.26, "emission_width_at_300_K_eV": 0.27}}, "measured": ["Measured on CdTe (F-43m): defect level above the valence band 92 meV (for As, acceptor, Te site, photoluminescence).", "Measured on CdTe (F-43m): defect level above the valence band 0.1 eV (for As, acceptor, Te site).", "Measured on CdTe (F-43m): defect level above the valence band 92 meV (for As, acceptor on Te site, 1s3/2 ground state).", "Measured on CdTe (F-43m): defect level above the valence band 0.092 eV (for As, shallow acceptor, Te site)."], "ground_state": {"method": "r²SCAN+rVV10", "program": "our DFT code", "energy_above_hull_meV_per_atom": 0, "magnetic_order": "none"}, "notes_on_the_results": {"notes": ["VASP then relaxed the perfect cell and four of the defect's structures in DD-RSH-CAM, on the same lattice but without dispersion forces. The perfect cell's atoms hardly moved. The valence-band top is the perfect cell's highest level, moved by r²SCAN's step from its k-point to the true top, and the gap of 2.0 eV is DD-RSH-CAM's by our DFT code. These values leave out spin–orbit coupling, which narrows the ground state's gap by 0.26 eV. DD-RSH-CAM's share of exact exchange falls from 100% at short range to 13% at long range, which is the inverse of the crystal's electronic permittivity, and is half way between at 0.4 Å.", "With r²SCAN+rVV10, VASP also ran the states that are stable or nearly so in a larger supercell, of 128 atoms whose images lie 18.4 Å apart, but at a charge of 0, a carrier that was held in the first cell didn't stay localised there. So they all keep the first cell's energies, of which that state's is less sure than usual.", "As the Fermi level rises through the gap, the defect's charge goes from +1 to 0, then −1. (+1/0) lies 0.12 eV above the valence-band top and 1.85 eV below the conduction-band bottom. (0/−1) lies 0.46 eV above the valence-band top and 1.51 eV below the conduction-band bottom.", "Counting from the valence-band top, the study from r²SCAN+rVV10's energies, in HSE06's gap of 1.6 eV, has (0/−1) at 0.33 eV. That puts (0/−1) 1.24 eV below HSE06's conduction-band bottom. That study's energy at a charge of 0 isn't plain r²SCAN's, whose self-interaction tends to spread a carrier. The trapped hole's energy is taken from its orbital, as calculated in the same structure without that carrier. Not all of that study's levels are settled.", "At a charge of −1, it has 4 Cd at 2.58 Å, where Te had 4 Cd at 2.82 Å. At a charge of 0, with one unpaired electron and 61% of the atoms' spin on one As and two Te, it has 4 Cd at 2.60 to 2.70 Å, where Te had 4 Cd at 2.82 Å. At a charge of +1, it has 3 Cd at 2.65 Å and 1 Te at 2.66 Å, where Te had 4 Cd at 2.82 Å, and lies 0.9 Å off the site, and one Te atom has moved 1.1 Å towards the defect's site.", "The defect's own relaxation in DD-RSH-CAM gained 0.01 eV at +1, 0.03 eV at 0 and 0.00 eV at −1. With self-interaction taken out, the study in r²SCAN traps a hole 0.33 eV from the valence-band top, at a charge of 0. Methods can differ by half an eV or more on such a carrier, even on one structure.", "At a charge of 0 the defect can capture an electron from the conduction-band bottom, which frees 1.51 eV. The atoms then move, by 2.9 amu^½ Å in mass-weighted distance, and give 0.25 eV to phonons, so the emission peaks at 1.26 eV. Of that relaxation, 0.07 eV is the correction for the cell's size, mostly for the ions' polarisation beyond it. The motion and its forces are only those within the cell. By the forces that set off that motion, the phonons' mean energy is 18 meV, and so the Huang–Rhys factor is 14. That makes the band 0.16 eV wide at half its height in the cold, and 0.27 eV at 300 K. The two states' parabolas cross 1.6 eV up, which is the classical barrier to capture without light. Any error in DD-RSH-CAM's gap passes into these energies. Stiff modes rule the phonons' mean energy, so the Huang–Rhys factor is a lower bound. This hybrid's light wasn't checked against measurement.", "No starting structure put a second hole into the first one's distortion, so a state with two may lie lower than any here, which would deepen its level or add one."]}, "run_times": {"this_property": ["Our DFT code, r²SCAN DFPT permittivity and Born charges with their ground state (2 atoms, 7×7×7 k-mesh, 10×10×10 k-mesh for the density and further k-points of its own for the field's response): 17 s on 4 vCPUs (AMD EPYC).", "Our DFT code, RPA@r²SCAN dielectric matrix at one q-point with its ground state (2 atoms, 2×2×2 k-mesh, 622 empty bands, 150 eV screening cutoff): 3 s on 4 vCPUs (AMD EPYC).", "Our DFT code, DD-RSH-CAM single point (2 atoms, 6×6×6 k-mesh): 12 s on 16 vCPUs (AMD EPYC).", "Our DFT code, r²SCAN single point, 2 runs (2 atoms): 2 s (5×5×5 k-mesh) and 3 s (8×8×8 k-mesh) on 4 vCPUs (Intel Xeon 6975P-C).", "Our DFT code, r²SCAN single point with band energies, 3 runs (2 atoms): from 3 s (7×7×7 k-mesh, bands at 4 k-points) to 5 s (5×5×5 k-mesh, bands at 2 k-points) on 4 vCPUs, summing to 12 s.", "Our DFT code, HSE06 single point (2 atoms, 6×6×6 k-mesh): 4 s on 16 vCPUs (AMD EPYC).", "Our DFT code, r²SCAN DFPT Γ-point phonons, permittivity and Born charges with their ground state (2 atoms, 7×7×7 k-mesh, 10×10×10 k-mesh for the density and further k-points of its own for the field's response): 36 s on 4 vCPUs (AMD EPYC).", "pydefect, finite-size charge corrections, 16 runs: 2 s each on 4 vCPUs, summing to 32 s.", "Its runs, timed or not, include those on the perfect crystal, and the semilocal search for the defect's structures."]}}